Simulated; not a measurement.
{"formula": "FeC2O4·2H2O", "space_group": "C2/c", "property": "orbital make-up of the electronic states", "method": {"name": "r²SCAN+U+rVV10 (U = 2.5 eV on Fe), with Löwdin's projections of the states", "program": "our DFT code", "known_error": "In our tests on eleven compounds of Cr to Ni, VASP's U, which acts on other orbitals than our DFT code's, gave the d states 1 to 9 points more of the valence edge, in one made the lowest empty state another band's, and moved the d states' centre up by up to 0.4 eV and the anion's p down by up to 0.6 in the five where those were compared, while another choice of orbitals often changes a share by 10 to 60% of itself."}, "notes": ["Our DFT code projects the states on free atoms' orbitals, made orthogonal by Löwdin's method, and our own script averages over energy, so counts and shares are approximate.", "A shell's centre is the mean energy of the middle 80% of its filled states, over all its element's atoms, and its marks are the means around their 10% and 90% points. Its count includes its share of the bonds, so a formally empty shell has one too.", "What a shell has below the lowest energy that is counted, as in the 2s bands of N, O and F, is left out, so its count can be short.", "Energies are from the valence-band top, and states are counted down to −12 eV. A shell may have gaps between its marks, so its centre is a mean and needn't be a level. Weight in a distant band can pull a mark far out, and the centre too.", "The U lowers the filled states of the shell that it acts on and raises the empty ones, so these figures depend on its size.", "The shares of the highest filled and the lowest empty state are means over any states that are degenerate with them. Those within 0.3 eV can differ, since a flatter band nearby can outweigh that state.", "The rest of the states lies in shells that aren't named, such as most elements' outer s, or in no orbital, as between the atoms. Most metals' empty p shells aren't projected on, so their neighbours' counts and shares take in part of that weight.", "The remaining notes are on the crystal's structure and ground state.", "In our tests on oxides, the gap in r²SCAN with a U missed measured ones by 0.5 eV on average, and was about as often too wide as too narrow.", "r²SCAN+U+rVV10 can choose the wrong magnetic order, or give one to a crystal that really has none."], "caution": "The crystal's structure or ground state is in some doubt; see the notes after the results.", "values": {"filled_shells": {"Fe 3d": {"electrons_per_atom": 6.2, "centre_eV": -3.08, "lower_mark_eV": -5.9, "upper_mark_eV": -0.2}, "H 1s": {"electrons_per_atom": 0.4, "centre_eV": -8.64, "lower_mark_eV": -9.7, "upper_mark_eV": -5.4}, "C 2p": {"electrons_per_atom": 1.5, "centre_eV": -7.05, "lower_mark_eV": -9.0, "upper_mark_eV": -3.7}, "O 2p": {"electrons_per_atom": 4.8, "centre_eV": -5.28, "lower_mark_eV": -9.1, "upper_mark_eV": -2.5}}, "shares_within_0.3_eV_of_the_valence_band_top_percent": {"Fe 3d": 94, "O 2p": 4, "C 2p": 1, "the rest": 1}, "shares_within_0.3_eV_of_the_conduction_band_bottom_percent": {"O 2p": 47, "C 2p": 46, "Fe 3d": 3, "the rest": 5}, "shares_of_the_highest_filled_state_percent": {"Fe 3d": 94, "O 2p": 4, "C 2p": 1, "the rest": 1}, "shares_of_the_lowest_empty_state_percent": {"O 2p": 46, "C 2p": 46, "H 1s": 1, "the rest": 7}}, "structure": {"cell": {"a": 11.026, "b": 5.555, "c": 9.374, "beta": 124.17}, "sites": [["Fe", "4e", 0, 0.0571, 0.25], ["H", "8f", 0.1729, 0.1575, 0.1445], ["H", "8f", 0.2731, -0.123, 0.8472], ["C", "8f", 0.051, 0.4418, 0.8499], ["O", "8f", 0.0878, 0.3568, 0.4232], ["O", "8f", 0.0882, 0.24, 0.9217], ["O", "8f", 0.1891, 0.0576, 0.2396]], "relaxed_in": "r²SCAN+U+rVV10 (U = 2.5 eV on Fe)", "starting_structure": "a measured one from the Crystallography Open Database"}, "ground_state": {"method": "r²SCAN+U+rVV10", "program": "our DFT code", "energy_above_hull_meV_per_atom": 41, "magnetic_order": "antiferromagnetic"}, "notes_on_the_results": {"notes": ["The remaining notes are on the crystal's structure and ground state.", "Its volume ends 8% smaller and its cell's a ends 9% shorter than in the measured structure from which it began. The calculation leaves out thermal and zero-point expansion.", "The electrons with a U may settle in several states, and this is the lowest that a search found in this cell."]}, "run_times": {"this_property": ["Our DFT code, r²SCAN+U+rVV10 single point with density of states (52 atoms, 48 k-points, 378-point k-mesh for the density of states, spin-polarised): 2.6 min on 16 vCPUs (AMD EPYC)."]}}